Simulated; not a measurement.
{"formula": "Cs2TiF5", "space_group": "Pmmm", "property": "Bader charges", "method": {"name": "r²SCAN+U (U = 1.4 eV on Ti), with Bader's analysis of the density", "program": "our DFT code", "known_error": "In our tests on over 100 crystals, our DFT code's and VASP's mean charges of an element differed by 0.01 e in the median, and by about 0.3 e at most, in perchlorates, where our DFT code's match a calculation with all the electrons."}, "notes": ["A Bader charge is not an oxidation state: in a salt it's usually smaller, and in an alloy it also counts how the atoms share the space.", "Our own script averages the atoms' charges, and gives any maximum of the density on a bond between two like atoms of a non-metal or metalloid to those atoms.", "The remaining notes are on the crystal's structure and ground state.", "In our tests on five chlorides and bromides, the gap in r²SCAN with a U was up to 1.5 eV too narrow. We have tested no fluoride, whose gap may be several eV too narrow.", "r²SCAN+U can choose the wrong magnetic order, or give one to a crystal that really has none.", "A U can give moments to a compound with one d electron that really has none, as it does the metal SrVO₃, and VO₂, whose ions really pair.", "With a U, an order of the d orbitals can distort a crystal far more than it really does."], "structure": {"cell": {"a": 4.1, "b": 6.528, "c": 6.689}, "sites": [["Cs", "1a", 0, 0, 0], ["Cs", "1g", 0, 0.5, 0.5], ["Ti", "1d", 0.5, 0, 0.5], ["F", "1c", 0, 0, 0.5], ["F", "4v", 0.5, 0.2069, 0.289]], "relaxed_in": "r²SCAN+U (U = 1.4 eV on Ti)", "starting_structure": "a calculated one, made by putting other elements into a structure from the Materials Project or the Crystallography Open Database and relaxing it with the learned potential PET-OMat"}, "values": {"mean_charges_e": {"Cs": 0.93, "Ti": 2.19, "F": -0.81}, "mean_basin_volumes_Å3": {"Cs": 34.8, "Ti": 7.9, "F": 16.0}}, "ground_state": {"method": "r²SCAN+U", "program": "our DFT code", "energy_above_hull_meV_per_atom": 0, "magnetic_order": "antiferromagnetic"}, "notes_on_the_results": {"notes": ["The basins leave out 12% of the cell, where the density is under 0.001 electrons per bohr³.", "The remaining notes are on the crystal's structure and ground state.", "The crystal's relaxation began in space group P4/mmm with 8 atoms in the primitive cell, and didn't keep that symmetry."]}, "run_times": {"this_property": ["Our DFT code, r²SCAN+U single point with Bader charges (16 atoms, 120 k-points, spin-polarised): 20 s on 16 vCPUs (Intel Xeon)."]}}